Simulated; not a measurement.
{"material": "amorphous Ge₂₈Ag₉Te₆₃", "family": "selector and phase-change alloys", "design": {"base": "Te", "second": "Ge", "second_percent": 28, "third": "Ag", "third_percent": 9, "fourth": null, "fourth_percent": 0}, "nominal_atomic_percent": {"Ag": 9.0, "Ge": 28.0, "Te": 63.0}, "method": "One cell of this glass, which learned potentials quenched from the melt and DFT then relaxed. One cell's values scatter about the glass's. The melts were cooled under a load, which was chosen to bring six trial glasses near their measured densities. So fast a quench leaves more disorder than a real glass has, and the composition may really crystallise or unmix. VASP then calculated the cells in r²SCAN+rVV10 at one k-point, without spin. A cell counts as relaxed if no force is over 0.15 eV/Å. A learned potential proposes how the ions follow a strain or a field, and directions in which it slides are pinned. That can leave one cell's modulus a fifth too high. The moduli are Voigt's averages, an upper bound. Neighbours are counted within 0.4 Å of the sum of their covalent radii but not across four-membered rings, and their means are over the atoms. The mean bond length averages each kind of bond's median. The formation energy is from the elements' crystals and molecules, whose runs had their own cutoff and k-meshes, with no correction. The electrons' responses are plain r²SCAN's. The spectrum is of independent electrons on a finer mesh, with the empty bands raised by HSE06's shift. Tauc's line is fitted where α is 100,000 to 400,000 per cm. The index is at 1550 nm, from that spectrum alone. The index leaves out the defects' absorption, below the Tauc gap or under 0.25 eV in r²SCAN. A nearly gapless cell's index can be a fifth from the others'.", "check_against_measurements": {"summary": "Against measurements on chalcogenide films and glasses, this method's mean error, and its root-mean-square error in a change, were: density 3% low and 4% (32 cases, and 1 with no value); Young's modulus 14% low and 20% (32 cases); index 7% high and 11% (18 cases); dielectric constant κ 4% high and 24% (8 cases, and 2 with no value); Tauc gap 22% low and 29% (27 cases). Over amorphous materials of all sorts, they were 1% high and 2% for 50 bond lengths, and 1% high and 13% for 53 coordination numbers. Between like materials the Tauc gap did no better than predicting no change. There were too few cases to judge dielectric constant κ. No formation energy or thermal conductivity was compared.", "properties": {"density": {"bar": "met", "least_change_taken_as_resolved": "10%"}, "Young's modulus": {"bar": "missed, with an error in a change of 20%, against a bar of 13% and 44% for predicting no change", "least_change_taken_as_resolved": "22%"}, "refractive index": {"bar": "missed, with an error in a change of 11%, against a bar of 3.5% and 22% for predicting no change", "least_change_taken_as_resolved": "13%"}, "mean bond length": {"bar": "missed, with an error in a change of 2.7% among films, against a bar of 2% and 22% for predicting no change", "least_change_taken_as_resolved": "4%"}, "mean coordination number": {"bar": "missed, with an error in a change of 13% (15% among films), against a bar of 10% and 69% for predicting no change", "least_change_taken_as_resolved": "17%"}}, "failed": {"Tauc gap, between like materials": "an error in a change of 29%, against a bar of 9% and 24% for predicting no change"}}, "atoms_in_the_cell": {"Ag": 10, "Ge": 28, "Te": 64}, "density_g_per_cm3": 6.037, "youngs_modulus_gpa": 33.701, "mean_coordination": 3.157, "mean_bond_length_angstrom": 2.775, "formation_energy_ev_per_atom": 0.061, "bulk_modulus_gpa": 26.624, "shear_modulus_gpa": 13.072, "failures": [], "structure_from_the_learned_potential": {"cubic_cell_side_angstrom": 14.459, "positions_angstrom": {"Ag": [[7.085, 5.57, 1.063], [6.924, 12.243, 1.497], [9.549, 6.972, 7.326], [1.858, 12.298, 8.671], [6.281, 13.305, 7.92], [0.019, 3.084, 1.754], [2.587, 14.342, 0.465], [4.125, 10.763, 7.322], [0.853, 6.475, 13.481], [6.544, 0.624, 13.047]], "Ge": [[14.226, 2.948, 11.864], [10.505, 6.42, 12.028], [3.883, 3.063, 12.649], [11.702, 9.333, 2.271], [13.466, 7.753, 9.991], [13.282, 10.575, 13.225], [6.657, 12.221, 5.409], [4.962, 8.955, 11.181], [2.313, 2.356, 5.436], [11.998, 3.947, 12.454], [2.732, 8.88, 3.575], [3.466, 0.252, 4.759], [9.358, 0.491, 13.299], [1.889, 5.597, 4.145], [12.321, 13.014, 1.582], [10.643, 3.467, 8.93], [11.408, 9.335, 9.908], [6.297, 1.359, 6.512], [2.457, 1.981, 8.606], [11.885, 0.024, 8.163], [0.78, 8.774, 7.137], [0.493, 0.588, 11.528], [4.175, 9.153, 1.381], [12.073, 6.919, 3.649], [9.391, 14.349, 9.159], [6.825, 3.215, 9.717], [2.74, 11.748, 11.197], [9.281, 12.934, 5.529]], "Te": [[0.027, 14.414, 9.015], [5.142, 11.235, 9.939], [10.926, 1.937, 11.009], [12.146, 2.456, 7.09], [8.126, 9.74, 1.738], [6.278, 9.465, 6.071], [1.761, 6.367, 10.589], [0.641, 7.395, 2.753], [0.488, 13.189, 13.387], [8.435, 0.086, 1.383], [10.573, 14.335, 3.159], [12.941, 7.679, 6.494], [6.752, 0.679, 10.224], [13.005, 7.762, 12.662], [0.059, 0.875, 5.214], [11.012, 9.629, 7.267], [9.433, 6.676, 4.517], [2.621, 3.43, 2.96], [3.665, 13.746, 7.239], [11.327, 5.923, 9.303], [8.35, 4.081, 7.767], [9.463, 12.721, 11.547], [11.856, 5.84, 1.096], [0.071, 0.315, 2.49], [6.319, 8.696, 13.407], [8.945, 1.053, 6.294], [6.481, 12.118, 13.217], [0.168, 10.241, 9.14], [11.876, 2.913, 0.499], [3.082, 0.835, 11.058], [9.26, 8.83, 11.285], [9.422, 3.912, 4.042], [5.772, 7.005, 9.625], [9.483, 6.863, 0.265], [5.012, 11.416, 3.309], [3.94, 6.972, 5.027], [0.52, 3.886, 9.544], [1.895, 10.501, 5.553], [6.82, 3.743, 3.176], [4.475, 3.921, 8.801], [5.199, 6.042, 13.436], [11.977, 11.814, 10.666], [8.693, 11.969, 8.083], [7.904, 4.683, 11.68], [1.413, 3.713, 13.7], [12.95, 4.317, 4.041], [9.724, 9.976, 4.005], [2.595, 12.939, 3.017], [2.541, 6.942, 7.849], [2.471, 9.042, 11.925], [3.774, 12.031, 13.67], [5.962, 0.415, 4.069], [5.596, 3.94, 5.828], [13.513, 10.985, 3.304], [10.964, 10.957, 0.132], [7.615, 8.711, 8.487], [12.0, 12.994, 5.912], [8.109, 3.061, 13.898], [4.629, 1.671, 0.32], [0.575, 10.424, 1.038], [6.244, 7.863, 2.672], [0.265, 4.972, 6.103], [11.975, 0.243, 13.78], [3.082, 6.669, 0.75]]}}, "structure_relaxed_by_dft": {"cubic_cell_side_angstrom": 14.584, "positions_angstrom": {"Ag": [[7.362, 5.947, 1.296], [6.874, 12.444, 1.708], [9.823, 7.196, 7.395], [2.024, 12.19, 8.48], [5.969, 12.094, 6.893], [0.089, 3.237, 1.882], [3.819, 0.1, 0.97], [3.972, 10.139, 7.685], [0.885, 6.115, 13.527], [6.656, 0.199, 12.615]], "Ge": [[14.325, 2.821, 11.938], [10.56, 6.665, 12.419], [3.783, 2.993, 12.394], [11.742, 9.505, 2.336], [13.541, 7.844, 10.254], [13.463, 10.839, 13.368], [6.743, 12.792, 4.454], [4.893, 8.938, 11.311], [2.221, 2.397, 5.553], [12.156, 3.941, 12.59], [2.713, 9.157, 3.593], [3.368, 0.252, 4.951], [9.09, 0.8, 13.499], [2.009, 5.745, 4.147], [12.338, 13.232, 1.588], [10.75, 3.588, 9.08], [11.492, 9.474, 10.055], [6.22, 1.493, 6.57], [2.513, 1.945, 8.659], [11.94, 0.131, 8.333], [0.725, 8.861, 7.235], [0.374, 0.422, 11.489], [4.235, 9.103, 1.026], [12.37, 6.972, 3.574], [9.268, 14.3, 9.166], [6.823, 3.143, 9.994], [2.708, 11.789, 11.208], [9.31, 13.2, 5.518]], "Te": [[14.574, 14.297, 8.928], [5.178, 11.208, 10.057], [10.961, 1.971, 11.112], [12.196, 2.56, 7.202], [8.193, 9.94, 1.86], [6.345, 9.379, 6.246], [1.766, 6.401, 10.69], [0.67, 7.469, 2.674], [0.386, 13.316, 13.571], [8.288, 0.184, 1.497], [10.521, 14.53, 3.165], [13.057, 7.7, 6.557], [6.701, 0.507, 9.895], [13.219, 7.733, 12.91], [14.568, 0.931, 5.289], [11.231, 9.77, 7.352], [9.658, 6.779, 4.602], [2.726, 3.466, 3.075], [3.918, 13.864, 7.357], [11.37, 6.069, 9.593], [8.365, 4.146, 8.08], [9.454, 12.831, 11.536], [12.081, 5.756, 1.113], [0.011, 0.49, 2.555], [6.269, 8.733, 13.567], [8.907, 1.187, 6.296], [6.339, 12.053, 13.574], [0.131, 10.304, 9.296], [12.051, 2.691, 0.488], [2.99, 0.632, 11.081], [9.362, 8.926, 11.511], [9.59, 4.029, 4.004], [5.839, 6.944, 9.859], [9.788, 7.232, 0.65], [4.718, 11.494, 3.246], [4.003, 7.211, 5.07], [0.6, 3.891, 9.65], [1.884, 10.667, 5.749], [6.935, 3.942, 3.22], [4.506, 3.836, 8.832], [5.541, 5.864, 13.73], [11.991, 11.994, 10.763], [8.607, 12.034, 7.939], [8.227, 4.556, 12.01], [1.43, 3.338, 13.87], [13.137, 4.384, 4.097], [9.769, 10.144, 4.148], [2.445, 13.322, 2.902], [2.7, 7.18, 7.895], [2.415, 9.13, 12.121], [3.536, 12.407, 13.769], [5.777, 0.668, 3.989], [5.707, 4.103, 5.839], [13.584, 11.197, 3.37], [11.084, 11.149, 0.187], [7.663, 8.653, 8.673], [11.997, 13.285, 6.025], [8.906, 3.433, 14.426], [5.358, 1.936, 14.332], [0.554, 10.539, 1.168], [6.203, 8.126, 2.716], [0.415, 5.075, 6.145], [11.691, 0.113, 13.817], [3.209, 6.534, 0.669]]}}, "run_times": ["melt and quench on the learned potential PET-MAD-S 1.6 (with VASP's single points, to correct its pressure), 6 runs (98 to 102 atoms): 4,287 to 7,262 s each on 4 vCPUs (AMD EPYC).", "r²SCAN+rVV10 relaxation in VASP, 6 runs (98 to 102 atoms): 695 to 1,710 s each on 16 vCPUs (AMD EPYC, Intel Xeon).", "a step, with no result, 4 runs: 97 to 104 s each on 16 vCPUs (AMD EPYC).", "r²SCAN+rVV10 elastic constants in VASP, 6 runs (98 to 102 atoms): 717 to 1,674 s each on 16 vCPUs (AMD EPYC, Intel Xeon).", "HSE06 levels in VASP, 4 runs (98 to 102 atoms): 174 to 277 s each on 16 vCPUs (AMD EPYC, Intel Xeon).", "r²SCAN optical spectrum in VASP, 4 runs (98 to 102 atoms): 501 to 633 s each on 16 vCPUs (AMD EPYC, Intel Xeon)."]}